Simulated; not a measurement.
{"subject": "A substitution in water: the Si–O bond of CCC[Si:1](OC)(OC)[O:2]C, attacked in water by OH⁻, with 3 further water molecules", "context": "The etchant is met in TMAH, KOH and ammonia baths. Clusters and etchants are crossed systematically, so this needn't be a workable etch, and one step's rate isn't a film's etch rate.", "cluster_smiles": "CCC[Si:1](OC)(OC)[O:2]C", "etchant_smiles": "[OH-:3]", "numbered_atoms": "1 is the centre, 2 leaves it, and 3 or an atom like it attacks. Protons on N, O, S and halogens are free to move, so the names are of the starting forms.", "total_charge": -1, "method": {"search": "A learned potential (OrbMol-v2), with a correction for the solvent that we fitted to DFT, searched at random for the complexes, intermediates and saddles, with protons passing directly or by way of the other molecules. It kept only paths on which the named etchant breaks the named bond, though a water may bind the centre too, and which leave the cluster's other bonds whole. So an attack by another of the molecules, on another bond or on a capping group may be faster. Most of that search ran on a quicker network that we taught to copy the potential, which then refined the lowest. All structures are closed shells, so no path by way of radicals, or of the solid's own electrons and holes, was searched.", "structures_and_vibrations": "B3LYP-D4 in PySCF, in a C-PCM continuum of water with SMD's radii (but at least 2 Å for metals), then converged the lowest candidates, followed each saddle downhill to both its ends by relaxations in short steps, and gave the vibrations, by differences of its forces. Its basis is def2-SVP on H to F, and def2-TZVP on heavier atoms without the main groups' f functions, with diffuse functions on N, chalcogens and halogens. Every structure, vibration and energy here is from DFT or beyond. ", "energies": "Final energies are single points by PySCF, in the def2-TZVPD basis with density fitting, in SMD's continuum of water at 25 °C, with SMD18's radii for Br and I and at least 2 Å for each metal. Elements past Kr have def2's scalar-relativistic core potentials, and there is no other relativity, no spin–orbit coupling and no counterpoise correction. The second continuum is C-PCM, with 1.2 times the van der Waals radii (1.32 Å for H, and at least 2.4 Å for metals) and no surface tensions. The values in a vacuum are on the same structures. There most ions with two or more negative charges don't bind their last electrons, which only the basis holds in. CCSD(T) is a composite estimate of its basis limit in a vacuum, with ωB97M-V's solvation energy added: Hartree–Fock in quadruple zeta, MP2's correlation extrapolated from triple and quadruple zeta (both by PySCF), and Psi4's DLPNO-CCSD(T) less its local MP2 in triple zeta, with its normal cut-offs, but for a tight one on pairs and looser ones on triples. The bases are jun-cc-pV(n+d)Z for H, B to F and Al to Cl, cc-pwCVnZ for the d block, and aug-cc-pwCVnZ less its highest diffuse shell for the heavier p block, with core potentials from Cu on. The d block's outer cores and the heavier p block's d shells are correlated, and other cores are frozen. On 14 small reactions of ours, the local approximation was 0.014 eV (0.6% of their mean size) from canonical CCSD(T) on average, and at most 0.04 eV (3%), and bound every complex a little too weakly.", "charges_and_bond_orders": "Charges, Wiberg's bond orders (both in intrinsic atomic orbitals) and frontier levels are ωB97M-V's in SMD. Atoms are numbered by their lines in that point's own structure, and angles are in degrees.", "free_energies": "A free energy adds to each method's energy the zero-point and thermal terms of a rigid rotor and harmonic oscillator, with Grimme's free-rotor entropy for soft modes, at 1 mol/L. Each state is the lowest arrangement that was found for it, with no symmetry number or entropy of conformers, so values are for one bond. Changes of conformer and of hydrogen bonds, the moves of protons away from an intermediate's centre or within the reactants' and products' complexes, and a metal's uptake of water are all taken to be fast.", "barriers_and_rates": "The barrier is the largest rise in free energy along the path, from the separate reactants, their complex, or any intermediate that is reached before that rise's top. B3LYP-D4, with estimated thermal terms, judges which minima off the path are so reached. But where such a minimum seemed deep enough to raise the barrier, and its way in lay within about 30 kJ/mol of that top, ωB97M-V at 25 °C settles it for all methods. Every method's barrier is along the path that is lowest by ωB97M-V, which needn't be its own lowest. Rates are Eyring's, with no tunnelling or recrossing. The continuum is that of pure water at 25 °C at every temperature, which is a rough stand-in for a hot or concentrated bath, and its own entropy is counted in the energy. Bringing molecules together costs a gas's entropy here, so a barrier from the separate reactants probably grows too fast with temperature, by roughly 15 kJ/mol in 100 K, and these rates give no reliable activation energy."}, "known_errors": "These calculations missed their check against measurements, in every method. On 31 measured rates of molecules in water, ωB97M-V's barriers are 13 kJ/mol (17%) off on average, which is over a hundredfold in rate. It orders 49 of 53 clearly different pairs of molecules' rates rightly, but its differences are about as far off as the measured ones are large. Against 19 etch rates of Si, Ge and their compounds, each taken as one site's barrier, it's 27 kJ/mol (30%) off, and orders only 16 of 21 clear pairs rightly, so it doesn't predict selectivities. Its 22 activation energies are 30 kJ/mol (51%) too low on average. No molecule tested an oxidation, fluoride's attack on Si, or any bond of Si or Ge but Si–O, and nothing tested HfO₂, ZrO₂, a low-k film or any III–V compound but AlN. For Si–O bonds, ωB97M-V's barriers are 13 kJ/mol (19%) too high on average for four methylsiloxanes with H₃O⁺ and OH⁻, but 30 (30%) too low against six etch rates of silica. Water's own path also runs in such a bath, so a barrier above water's doesn't mean that this etchant slows the step. In our own tests, three new searches in place of the one, with an earlier and less thorough way of following them up, moved 102 barriers by 4 kJ/mol (6%) on average, 13 of them by over 10, and by at most 26. Converging and vibrating the structures again in a triple-zeta basis on every atom moved 21 smaller cases' barriers by 1.2 kJ/mol (1.4%) on average, and by at most 4. The forces leave out the grid's response. Adding it, on a finer grid, moved 34 structures' free energies by 0.3 kJ/mol on average (0.4% of a typical barrier), and by at most 3.", "separate_reactants": {"about": "The zero of every level is the cluster alone at 1 mol/L, and the etchant together with its waters at 1 mol/L, each in the continuum.", "cluster": {"centre": "Si4", "centre's_charge": 1.82, "centre's_neighbours": [{"atoms": "Si4–O9", "group": "O(C), which leaves", "length_ang": 1.646, "bond_order": 0.74, "charge": -0.76, "hydrogen_bonds_accepted": 0}, {"atoms": "Si4–C3", "group": "CH₂(C)", "length_ang": 1.848, "bond_order": 0.78, "charge": -0.75, "angle_from_the_leaving_atom": 107}, {"atoms": "Si4–O5", "group": "O(C)", "length_ang": 1.646, "bond_order": 0.73, "charge": -0.76, "hydrogen_bonds_accepted": 0, "angle_from_the_leaving_atom": 111}, {"atoms": "Si4–O7", "group": "O(C)", "length_ang": 1.646, "bond_order": 0.73, "charge": -0.76, "hydrogen_bonds_accepted": 0, "angle_from_the_leaving_atom": 111}], "highest_filled_eV": -10.273, "lowest_empty_eV": 1.067}, "etchant_with_its_waters": {"molecules": "OH⁻ + 3 H₂O", "highest_filled_eV": -9.85}}, "mechanism": "associative: the centre takes a new group, and the bond breaks afterwards", "lowest_path_found": [{"point": "the reactants' complex", "molecules": "SiC₆H₁₆O₃ + OH⁻ + 3 H₂O", "free_energy_at_25_C_kJ_per_mol": {"ωB97M-V": 36.2, "PBE0-D3(BJ)": 36.6, "r²SCAN-D4": 33.6, "LC-ωPBE-D3(BJ)": 41.6, "ωB97M-V in C-PCM": 40.5}, "energy_without_thermal_terms_by_ωB97M-V_kJ_per_mol": -33.5, "centre": "Si4", "centre's_charge": 1.82, "centre's_neighbours": [{"atoms": "Si4–O9", "group": "O(C), which leaves", "length_ang": 1.645, "bond_order": 0.72, "charge": -0.73, "hydrogen_bonds_accepted": 1}, {"atoms": "Si4–C3", "group": "CH₂(C)", "length_ang": 1.85, "bond_order": 0.79, "charge": -0.75, "angle_from_the_leaving_atom": 112}, {"atoms": "Si4–O5", "group": "O(C)", "length_ang": 1.645, "bond_order": 0.72, "charge": -0.73, "hydrogen_bonds_accepted": 1, "angle_from_the_leaving_atom": 106}, {"atoms": "Si4–O7", "group": "O(C)", "length_ang": 1.644, "bond_order": 0.73, "charge": -0.73, "hydrogen_bonds_accepted": 1, "angle_from_the_leaving_atom": 106}]}, {"point": "saddle 1", "what": "Between the two ends of its descents, Si4–O11 forms.", "unstable_mode_per_cm": "162i", "that_mode_mostly_changes": ["Si4–O11"], "free_energy_at_25_C_kJ_per_mol": {"ωB97M-V": 78.5, "PBE0-D3(BJ)": 86.7, "r²SCAN-D4": 78.0, "LC-ωPBE-D3(BJ)": 88.2, "ωB97M-V in C-PCM": 82.1}, "energy_without_thermal_terms_by_ωB97M-V_kJ_per_mol": 5.0, "centre": "Si4", "centre's_charge": 1.74, "centre's_neighbours": [{"atoms": "Si4–O9", "group": "O(C), which leaves", "length_ang": 1.671, "bond_order": 0.69, "charge": -0.72, "hydrogen_bonds_accepted": 1}, {"atoms": "Si4–C3", "group": "CH₂(C)", "length_ang": 1.867, "bond_order": 0.8, "charge": -0.7, "angle_from_the_leaving_atom": 113}, {"atoms": "Si4–O5", "group": "O(C)", "length_ang": 1.699, "bond_order": 0.64, "charge": -0.77, "hydrogen_bonds_accepted": 0, "angle_from_the_leaving_atom": 101}, {"atoms": "Si4–O7", "group": "O(C)", "length_ang": 1.658, "bond_order": 0.73, "charge": -0.75, "hydrogen_bonds_accepted": 0, "angle_from_the_leaving_atom": 116}, {"atoms": "Si4–O11", "group": "OH", "length_ang": 2.431, "bond_order": 0.19, "charge": -0.89, "hydrogen_bonds_accepted": 2, "angle_from_the_leaving_atom": 79}]}, {"point": "intermediate 1", "what": "an adduct", "molecules": "SiC₆H₁₇O₄⁻ + 3 H₂O", "free_energy_at_25_C_kJ_per_mol": {"ωB97M-V": 31.8, "PBE0-D3(BJ)": 42.4, "r²SCAN-D4": 32.6, "LC-ωPBE-D3(BJ)": 41.7, "ωB97M-V in C-PCM": 36.0}, "energy_without_thermal_terms_by_ωB97M-V_kJ_per_mol": -47.8, "centre": "Si4", "centre's_charge": 1.74, "centre's_neighbours": [{"atoms": "Si4–O9", "group": "O(C), which leaves", "length_ang": 1.831, "bond_order": 0.49, "charge": -0.74, "hydrogen_bonds_accepted": 1}, {"atoms": "Si4–C3", "group": "CH₂(C)", "length_ang": 1.887, "bond_order": 0.74, "charge": -0.71, "angle_from_the_leaving_atom": 95}, {"atoms": "Si4–O5", "group": "O(C)", "length_ang": 1.795, "bond_order": 0.52, "charge": -0.73, "hydrogen_bonds_accepted": 1, "angle_from_the_leaving_atom": 173}, {"atoms": "Si4–O7", "group": "O(C)", "length_ang": 1.708, "bond_order": 0.64, "charge": -0.72, "hydrogen_bonds_accepted": 1, "angle_from_the_leaving_atom": 88}, {"atoms": "Si4–O13", "group": "OH", "length_ang": 1.702, "bond_order": 0.69, "charge": -0.91, "hydrogen_bonds_accepted": 0, "angle_from_the_leaving_atom": 86}]}, {"point": "saddle 2", "what": "Between the two ends of its descents, Si4–O9 breaks and H34 moves from O13 to O9.", "unstable_mode_per_cm": "147i", "that_mode_mostly_changes": ["Si4–O9"], "free_energy_at_25_C_kJ_per_mol": {"ωB97M-V": 55.9, "PBE0-D3(BJ)": 63.3, "r²SCAN-D4": 53.1, "LC-ωPBE-D3(BJ)": 66.3, "ωB97M-V in C-PCM": 60.3}, "energy_without_thermal_terms_by_ωB97M-V_kJ_per_mol": -19.3, "centre": "Si4", "centre's_charge": 1.75, "centre's_neighbours": [{"atoms": "Si4–O9", "group": "O(C), which leaves", "length_ang": 2.415, "bond_order": 0.19, "charge": -0.73, "hydrogen_bonds_accepted": 2}, {"atoms": "Si4–C3", "group": "CH₂(C)", "length_ang": 1.868, "bond_order": 0.79, "charge": -0.71, "angle_from_the_leaving_atom": 85}, {"atoms": "Si4–O5", "group": "O(C)", "length_ang": 1.694, "bond_order": 0.65, "charge": -0.78, "hydrogen_bonds_accepted": 0, "angle_from_the_leaving_atom": 174}, {"atoms": "Si4–O7", "group": "O(C)", "length_ang": 1.676, "bond_order": 0.67, "charge": -0.72, "hydrogen_bonds_accepted": 1, "angle_from_the_leaving_atom": 81}, {"atoms": "Si4–O13", "group": "OH", "length_ang": 1.661, "bond_order": 0.75, "charge": -0.9, "hydrogen_bonds_accepted": 0, "angle_from_the_leaving_atom": 76}]}, {"point": "the products' complex", "molecules": "SiC₅H₁₃O₃⁻ + CH₄O + 3 H₂O", "free_energy_at_25_C_kJ_per_mol": {"ωB97M-V": -4.5, "PBE0-D3(BJ)": -3.5, "r²SCAN-D4": -8.2, "LC-ωPBE-D3(BJ)": 1.4, "ωB97M-V in C-PCM": -3.3}, "energy_without_thermal_terms_by_ωB97M-V_kJ_per_mol": -80.2, "centre": "Si4", "centre's_charge": 1.76, "centre's_neighbours": [{"atoms": "Si4–O9", "group": "OH(C), which leaves", "length_ang": 3.606, "bond_order": 0, "charge": -0.66, "hydrogen_bonds_accepted": 1}, {"atoms": "Si4–C3", "group": "CH₂(C)", "length_ang": 1.868, "bond_order": 0.76, "charge": -0.74}, {"atoms": "Si4–O5", "group": "O(C)", "length_ang": 1.671, "bond_order": 0.68, "charge": -0.77, "hydrogen_bonds_accepted": 0}, {"atoms": "Si4–O7", "group": "O(C)", "length_ang": 1.673, "bond_order": 0.66, "charge": -0.73, "hydrogen_bonds_accepted": 1}, {"atoms": "Si4–O11", "group": "O", "length_ang": 1.596, "bond_order": 0.94, "charge": -1.03, "hydrogen_bonds_accepted": 3}]}], "barrier": {"at_25_C_kJ_per_mol": {"ωB97M-V": 78.5, "PBE0-D3(BJ)": 86.7, "r²SCAN-D4": 78.0, "LC-ωPBE-D3(BJ)": 88.2, "ωB97M-V in C-PCM": 82.1}, "range_over_the_methods_kJ_per_mol": 10.2, "that_range_as_percent_of_ωB97M-V's_barrier": 13, "by_ωB97M-V_it_runs": "from the separate reactants to saddle 1", "its_parts_by_ωB97M-V_kJ_per_mol": {"energy_in_a_vacuum": -33.3, "the_continuum": 38.3, "zero_point_energy": 12.7, "thermal_enthalpy": -4.5, "minus_T_times_entropy": 65.3}, "the_same_rise_by_the_structures'_B3LYP-D4_kJ_per_mol": 82.5}, "rates": [{"celsius": 25, "barrier_by_ωB97M-V_kJ_per_mol": 78.5, "log10_of_the_rate_per_second_with_1_mol_per_L_of_etchant": {"ωB97M-V": -1.0, "PBE0-D3(BJ)": -2.4, "r²SCAN-D4": -0.9, "LC-ωPBE-D3(BJ)": -2.7, "ωB97M-V in C-PCM": -1.6}, "log10_of_the_dilute_rate_constant_from_the_separate_reactants_by_ωB97M-V_L_per_mol_s": -1.0}, {"celsius": 80, "barrier_by_ωB97M-V_kJ_per_mol": 89.9, "log10_of_the_rate_per_second_with_1_mol_per_L_of_etchant": {"ωB97M-V": -0.4, "PBE0-D3(BJ)": -1.6, "r²SCAN-D4": -0.3, "LC-ωPBE-D3(BJ)": -1.9, "ωB97M-V in C-PCM": -1.0}}], "net_reaction": {"about": "That bond's reaction with the neutral reagent, between separate molecules in the continuum with no explicit water, each at 1 mol/L but for water, which is pure. Against eight measured equilibria, ωB97M-V's net reactions are 28 kJ/mol (109%) too favourable for the four in which HF replaces a borate's OH, and 6 (47%) off on average for the rest.", "smiles": "CCC[Si](OC)(OC)OC + O >> CCC[Si](O)(OC)OC + CO", "free_energy_at_25_C_kJ_per_mol": {"ωB97M-V": -8.6, "PBE0-D3(BJ)": -9.7, "r²SCAN-D4": -9.8, "LC-ωPBE-D3(BJ)": -8.4, "CCSD(T)": -8.0, "ωB97M-V in C-PCM": -9.6}, "energy_without_thermal_terms_by_ωB97M-V_kJ_per_mol": 4.7}, "starts_in_the_search": 8951, "series": ["CCC[Si:1](OC)(OC)[O:2]C with each etchant"], "structures_ang": {"the separate cluster": ["C 0.075 1.224 3.331", "C 0.007 1.240 1.803", "C 0.057 -0.168 1.184", "Si -0.018 -0.192 -0.663", "O 1.181 0.677 -1.381", "C 2.574 0.449 -1.163", "O -1.357 0.538 -1.281", "C -2.696 0.166 -0.955", "O 0.051 -1.773 -1.117", "C 0.018 -2.237 -2.468", "H 0.037 2.243 3.748", "H 1.008 0.750 3.680", "H -0.766 0.652 3.758", "H -0.918 1.751 1.483", "H 0.839 1.847 1.406", "H -0.776 -0.784 1.570", "H 0.980 -0.689 1.496", "H 2.832 0.559 -0.097", "H 2.867 -0.560 -1.498", "H 3.139 1.192 -1.742", "H -2.874 0.230 0.131", "H -2.913 -0.862 -1.291", "H -3.379 0.858 -1.467", "H 0.066 -3.335 -2.457", "H -0.912 -1.926 -2.970", "H 0.878 -1.849 -3.039"], "the reactants' complex": ["C -0.889 -4.333 -0.878", "C -0.169 -3.020 -0.570", "C -1.141 -1.849 -0.333", "Si -0.357 -0.206 -0.005", "O 0.782 0.177 -1.128", "C 0.603 0.155 -2.548", "O 0.397 -0.095 1.452", "C 1.469 -0.901 1.947", "O -1.463 1.011 -0.029", "C -2.672 1.076 0.734", "O 1.490 3.815 0.691", "O -0.572 3.556 -0.926", "O 0.418 2.475 2.688", "O 2.930 1.852 -0.310", "H -1.514 -4.237 -1.781", "H -0.174 -5.155 -1.046", "H -1.550 -4.625 -0.045", "H 0.476 -3.155 0.314", "H 0.511 -2.771 -1.403", "H -1.797 -1.726 -1.215", "H -1.818 -2.080 0.509", "H 1.579 0.337 -3.016", "H 0.223 -0.824 -2.880", "H -0.100 0.942 -2.862", "H 1.889 -0.401 2.831", "H 1.102 -1.897 2.237", "H 2.261 -1.013 1.190", "H -3.214 1.983 0.432", "H -2.449 1.132 1.811", "H -3.306 0.197 0.540", "H 1.887 4.685 0.838", "H -0.904 2.678 -0.653", "H 0.218 3.716 -0.318", "H 0.363 1.584 2.291", "H 0.841 3.037 1.963", "H 2.223 1.238 -0.591", "H 2.427 2.640 0.073"], "saddle 1": ["C 0.379 -2.454 -2.310", "C -0.773 -2.234 -1.327", "C -0.338 -1.630 0.021", "Si 0.393 0.086 -0.061", "O 2.070 -0.180 -0.049", "C 2.743 -0.932 0.942", "O 0.343 0.975 -1.459", "C 1.442 1.390 -2.258", "O 0.201 0.937 1.365", "C 1.060 2.000 1.767", "O -1.953 0.702 -0.220", "O -1.477 -0.013 3.329", "O -3.522 -0.351 1.480", "O -1.761 3.274 -0.069", "H 0.857 -1.504 -2.597", "H 1.160 -3.095 -1.866", "H 0.030 -2.940 -3.234", "H -1.271 -3.202 -1.141", "H -1.537 -1.589 -1.795", "H 0.423 -2.292 0.473", "H -1.187 -1.618 0.718", "H 3.814 -0.676 0.923", "H 2.358 -0.724 1.956", "H 2.646 -2.018 0.759", "H 2.153 2.005 -1.683", "H 1.046 1.994 -3.089", "H 1.987 0.529 -2.678", "H 2.050 1.624 2.072", "H 1.197 2.731 0.953", "H 0.595 2.511 2.622", "H -2.220 0.464 -1.119", "H -2.282 -0.164 2.779", "H -0.830 0.323 2.668", "H -2.908 0.081 0.755", "H -4.258 0.268 1.595", "H -1.818 2.253 -0.142", "H -0.813 3.468 -0.079"], "intermediate 1": ["C -0.080 3.958 -0.374", "C 0.009 2.601 0.325", "C -0.018 1.409 -0.649", "Si -0.063 -0.258 0.235", "O -1.858 -0.248 0.223", "C -2.632 -1.202 0.916", "O 0.020 -1.655 -0.744", "C -0.914 -2.024 -1.746", "O 1.753 -0.369 0.439", "C 2.653 -0.283 -0.642", "O 2.742 -2.191 2.077", "O -3.448 1.833 -0.205", "O -0.131 -0.389 1.931", "O 1.448 -3.802 0.129", "H -1.026 4.048 -0.937", "H 0.745 4.090 -1.094", "H -0.037 4.794 0.345", "H 0.931 2.560 0.932", "H -0.823 2.514 1.046", "H 0.860 1.474 -1.311", "H -0.900 1.499 -1.303", "H -3.609 -1.322 0.415", "H -2.145 -2.193 0.943", "H -2.822 -0.896 1.962", "H -1.219 -1.158 -2.354", "H -0.431 -2.760 -2.408", "H -1.820 -2.484 -1.319", "H 2.938 0.764 -0.857", "H 3.577 -0.838 -0.402", "H 2.233 -0.717 -1.567", "H 3.705 -2.107 2.038", "H -2.802 1.081 -0.057", "H -2.889 2.587 -0.441", "H 0.746 -0.412 2.336", "H 2.388 -1.467 1.475", "H 0.929 -3.027 -0.201", "H 1.991 -3.409 0.844"], "saddle 2": ["C -0.592 3.284 0.827", "C 0.409 2.699 -0.171", "C -0.157 1.559 -1.035", "Si -0.765 0.028 -0.156", "O -2.433 0.307 -0.255", "C -3.400 -0.572 0.296", "O -0.613 -1.395 -1.028", "C -1.196 -1.577 -2.315", "O 1.579 -0.392 0.245", "C 2.443 -0.381 -0.854", "O 2.672 0.849 2.255", "O 2.040 -2.604 1.493", "O -0.677 -0.231 1.482", "O -0.242 -3.728 0.385", "H -0.914 2.532 1.565", "H -1.496 3.652 0.313", "H -0.155 4.130 1.383", "H 0.763 3.507 -0.836", "H 1.300 2.342 0.368", "H 0.598 1.247 -1.773", "H -1.013 1.942 -1.619", "H -4.392 -0.311 -0.107", "H -3.190 -1.625 0.041", "H -3.440 -0.489 1.396", "H -0.855 -0.801 -3.020", "H -0.880 -2.559 -2.698", "H -2.296 -1.552 -2.267", "H 3.374 -0.953 -0.655", "H 1.975 -0.832 -1.753", "H 2.755 0.646 -1.135", "H 2.378 1.771 2.227", "H 1.847 -1.719 1.009", "H 1.990 -2.391 2.436", "H 0.225 -0.416 1.780", "H 2.236 0.409 1.447", "H 0.571 -3.454 0.868", "H -0.449 -2.923 -0.141"], "the products' complex": ["C 3.345 0.098 0.188", "C 2.640 -1.100 0.827", "C 1.477 -1.663 -0.010", "Si 0.012 -0.537 -0.285", "O -1.175 -1.431 -1.048", "C -1.936 -2.451 -0.414", "O 0.366 0.638 -1.422", "C 0.862 0.395 -2.735", "O -2.592 1.752 0.705", "C -3.568 1.075 -0.076", "O -0.515 0.185 1.037", "O -0.301 -1.073 3.353", "O 0.683 2.519 1.654", "O -0.773 3.118 -0.909", "H 4.207 0.423 0.792", "H 2.667 0.959 0.084", "H 3.716 -0.154 -0.820", "H 3.382 -1.900 1.003", "H 2.268 -0.813 1.827", "H 1.851 -1.996 -0.996", "H 1.081 -2.575 0.475", "H -1.286 -3.244 -0.003", "H -2.547 -2.041 0.408", "H -2.609 -2.903 -1.158", "H 1.030 1.363 -3.227", "H 1.816 -0.156 -2.704", "H 0.138 -0.186 -3.331", "H -3.889 0.135 0.405", "H -4.446 1.730 -0.182", "H -3.188 0.837 -1.086", "H -1.821 1.125 0.867", "H -0.370 -0.604 2.467", "H 0.646 -1.236 3.465", "H 0.290 1.620 1.482", "H 0.375 3.023 0.881", "H -1.514 2.791 -0.350", "H -0.321 2.281 -1.163"]}, "run_times": ["search by a learned potential (OrbMol-v2) plus a model of solvation (37 atoms): 1,198 s on 32 vCPUs (AMD EPYC).", "convergence of saddles, with the descents to their ends, by B3LYP-D4 in C-PCM water, in PySCF, 2 runs (37 atoms): 1,253 to 1,374 s each on 16 vCPUs (AMD EPYC).", "relaxation of the lowest candidates by B3LYP-D4 in C-PCM water, in PySCF, 3 runs (37 atoms): 563 to 787 s each on 16 vCPUs (AMD EPYC).", "vibrations by B3LYP-D4 in C-PCM water, in PySCF, 5 runs (37 atoms): 989 to 2,272 s each on 32 vCPUs (AMD EPYC).", "search by a learned potential (OrbMol-v2) plus a model of solvation, 3 runs (11 to 26 atoms): 212 to 298 s each on 16 vCPUs (AMD EPYC).", "relaxation of the lowest candidates by B3LYP-D4 in C-PCM water, in PySCF, 2 runs (23 to 26 atoms): 215 to 416 s each on 8 vCPUs (AMD EPYC).", "vibrations by B3LYP-D4 in C-PCM water, in PySCF, 2 runs (23 to 26 atoms): 368 to 650 s each on 16 vCPUs (AMD EPYC).", "relaxation of the lowest candidates by B3LYP-D4 in C-PCM water, in PySCF, 3 runs (3 to 11 atoms): 15 to 108 s each on 4 vCPUs (AMD EPYC).", "vibrations by B3LYP-D4 in C-PCM water, in PySCF, 3 runs (3 to 11 atoms): 7 to 101 s each on 4 vCPUs (AMD EPYC).", "search by a learned potential (OrbMol-v2) plus a model of solvation, 2 runs (3 to 6 atoms): 10 to 13 s each on 4 vCPUs (AMD EPYC).", "def2-TZVPD single points in PySCF, in four functionals in SMD water, and in ωB97M-V also in C-PCM and a vacuum, 5 runs (37 atoms): 1,283 to 1,464 s each on 8 vCPUs (AMD EPYC, Intel Xeon).", "def2-TZVPD single points in PySCF, in four functionals in SMD water, and in ωB97M-V also in C-PCM and a vacuum, 5 runs (3 to 26 atoms): 18 to 657 s each on 4 vCPUs (AMD EPYC)."]}